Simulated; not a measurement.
{"formula": "YPtZn3", "space_group": "P2_1/m", "property": "relaxed structure and formation energy", "method": {"name": "r²SCAN", "program": "dft", "known_error": "On alloys and other crystals with few anions or none in our tests, it missed measured formation enthalpies by 0.05 eV per atom and volumes by 1.5% on average. Its competing phases and elements may have used any of our builds. Put on one zero, their energies agreed within 0.13 meV per atom in nine of ten, but about one magnetic run in fifty ended in another state."}, "notes": ["A learned potential took the relaxation's first steps, and DFT finished it. No distortion of lower symmetry was looked for, except any that an order of spins or orbitals brings, so the crystal may be unstable against one.", "The values with spin–orbit coupling rest on a further run, with no atom moved. All the others leave it out.", "The hull is built from a list of measured and predicted phases of these elements, in the same method. Most of those were relaxed by a learned potential and then loosely by DFT, which in a few left the potential's cell as it was.", "In our tests the cohesive energies of 22 transition metals missed by 0.4 eV per atom on average, and a compound carries its elements' errors in proportion.", "The states at the Fermi level are averaged over about 0.1 eV.", "A label such as Zn1 counts that element's sites, in the structure's order.", "The formation energy is relative to hcp Y (ferromagnetic in r²SCAN, unlike the real metal; the moments lower that metal by about 40 meV per Y atom), fcc Pt and hcp Zn.", "Our list of phases has no other structure of this formula, so none was compared."], "values": {"formation_energy_eV_per_atom": -0.644, "energy_above_hull_meV_per_atom": 36, "cohesive_energy_eV_per_atom": 3.49, "band_gap_eV": 0.0, "states_at_fermi_level_per_eV_per_atom": 0.38, "unenhanced_sommerfeld_coefficient_mJ_per_K2_per_mol_of_atoms": 0.9, "density_g_per_cm3": 9.14, "volume_Å3_per_atom": 17.45, "magnetic_order": "none", "formation_energy_with_spin_orbit_eV_per_atom": -0.635, "band_gap_with_spin_orbit_eV": 0.0, "states_at_fermi_level_with_spin_orbit_per_eV_per_atom": 0.37, "dimensions_of_bonding": 3, "is_polar": false, "nearest_neighbours_Å": {"Pt–Zn": 2.57, "Zn–Zn": 2.6, "Y–Pt": 2.96}, "neighbours": {"Y": "4 Pt (2 at 2.96, 1 at 2.97 and 1 at 3.00 Å), 12 Zn at 3.04 to 3.54 Å and 2 Y at 3.63 Å", "Pt": "5 Zn (1 at 2.57, 2 at 2.61 and 2 at 2.65 Å) and 4 Y (2 at 2.96, 1 at 2.97 and 1 at 3.00 Å)", "Zn1": "1 Pt at 2.57 Å, 8 Zn (4 at 2.63 to 2.65 and 4 at 3.10 to 3.45 Å) and 4 Y (3 at 3.04 and 1 at 3.47 Å)", "Zn2": "5 Zn at 2.60 to 2.77 Å, 2 Pt at 2.61 and 2.65 Å and 3 Y (1 at 3.20, 1 at 3.21 and 1 at 3.35 Å)"}, "shortest_distances_of_other_pairs_Å": {"Pt–Pt": 3.18}, "lowest_mixture_of_other_formulas": [{"formula": "YPtZn", "space_group": "Pnma", "share_of_atoms": 0.371, "formation_energy_eV_per_atom": -1.04, "structure_is_by_analogy": true}, {"formula": "Y2Zn17", "space_group": "R-3m", "share_of_atoms": 0.362, "formation_energy_eV_per_atom": -0.283, "structure_is_from": "the Materials Project"}, {"formula": "YPt2Zn4", "space_group": "P4_2/mnm", "share_of_atoms": 0.267, "formation_energy_eV_per_atom": -0.72, "structure_is_from": "Alexandria"}], "energy_above_that_mixture_meV_per_atom": 36}, "structure": {"cell": {"a": 6.019, "b": 5.329, "c": 5.443, "beta": 91.48}, "sites": [["Y", "2e", 0.1557, 0.25, 0.1512], ["Pt", "2e", 0.9519, 0.25, 0.6485], ["Zn", "2e", 0.6111, 0.25, 0.9243], ["Zn", "4f", 0.3219, -0.0064, 0.6558]], "relaxed_in": "r²SCAN", "before_relaxation": {"source": "a calculated one from the Alexandria database", "space_group": "P2_1/m", "cell": {"a": 5.614, "b": 5.382, "c": 5.9, "beta": 92.54}, "sites": [["Y", "2e", 0.1549, 0.25, 0.1691], ["Pt", "2e", 0.9282, 0.25, 0.6394], ["Zn", "2e", 0.6246, 0.25, 0.9504], ["Zn", "4f", 0.3305, 0.0024, 0.6673]]}}, "notes_on_the_results": {"notes": ["No lower state came from starting with parallel or opposed spins."]}, "run_times": {"relaxation_and_ground_state": ["The learned potential PET-MAD, first guess at the structure, which DFT may not use (10 atoms): 15 s on 4 vCPUs (AMD EPYC).", "r²SCAN single point, 4 runs (10 atoms): from 9 s (48 k-points, spin-polarised) to 12 s (200 k-points, light settings) on 4 vCPUs (AMD EPYC), summing to 42 s.", "r²SCAN single point, 9 runs: from 7 s (10 atoms, 200 k-points, spin-polarised, light settings) to 23 s (10 atoms, 480 k-points) on 16 vCPUs, summing to 2.1 min.", "r²SCAN relaxation (10 atoms, 224 k-points, 7 steps): 29 s on 16 vCPUs (Intel Xeon).", "r²SCAN single point with band energies (10 atoms, 250 k-points, bands at 353 k-points): 16 s on 16 vCPUs (AMD EPYC).", "r²SCAN single point with density of states (10 atoms, 108 k-points, 864-point k-mesh for the density of states): 10 s on 16 vCPUs (AMD EPYC).", "r²SCAN+SOC single point with density of states (10 atoms, 108 k-points, 864-point k-mesh for the density of states): 45 s on 16 vCPUs (AMD EPYC).", "Together these used 64 vCPU-minutes."]}}